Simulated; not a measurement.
{"step": "AlH(CH3)2Cl* + RuCl(CO)3* → Al(CH3)2Cl* + RuHCl(CO)3*", "face": "RuAl(110)", "about": "Part of a network of reactions for the thermal atomic layer deposition of RuAl on itself. The slab was cut from the crystal at rev-vdW-DF2's lattice (a = 2.993 Å), and is 6.3 Å thick, with its lowest 50% of atoms held and Al and Ru outermost. In rev-vdW-DF2 its surface energy is 42% above that of the lowest face that was tried, (100), at chemical potentials midway between those of the film's equilibria with its two neighbouring solids. In rev-vdW-DF2's tests of this slab with Cl, CO and an adatom, a finer k-mesh than the energies' moved an energy of adsorption by up to 0.007 eV (0.4%), a wider cell (where the site was the same) by 0.01 eV (0.6%), and more held layers by 0.05 eV (2.7%), where the percentages are of those energies' mean size. The clean slab has no moment in rev-vdW-DF2, but r²SCAN+rVV10 has a magnetic state that is 1 meV an atom lower, which isn't used.", "method": "Plane-wave PAW DFT in our DFT code. rev-vdW-DF2 made the structures and vibrations, from starts that learned potentials proposed, and r²SCAN+rVV10, optB88-vdW and RPBE are single points on those structures. optB88-vdW is close kin to rev-vdW-DF2, so their agreement shows little, and RPBE has no dispersion, so it binds large fragments too weakly. A star marks what is adsorbed. Each fragment is alone in its cell on a clean face, where a film that grows is crowded and rough. Energies are electronic, with no zero-point energy unless they say so. The slab is Al56Ru56, with its lowest 56 atoms held, in a cell of 1.77 nm² by 25 Å, with a dipole correction. Its k-mesh is 2×2 shifted for structures and 3×3 shifted for energies, which are extrapolated from a Gaussian smearing of 0.2 eV. Each energy had a search for lower electronic states. rev-vdW-DF2's also tested for a magnet, and the other methods have spin only where it found one. Wavenumbers are with the slab held still, so by the reduced mass the stretch of a bond to one of its atoms is too low, by up to about half where that atom is much the lighter. Reactants and products are each at their lowest found, and apart, from runs that aren't among those timed here. For a metal complex that any cycle doses, a whole silane, H2, O2, O3 and N2O, that is only among the forms in which it lands from the gas. Atoms count as bonded within 1.22 times the sum of their covalent radii plus 0.1 Å, and hollows of different stacking aren't told apart.", "search": "The learned potential PET-MAD began 36 scans and 80 guesses with the bonds half made, and refined the lowest. Another learned potential climbed from 32 copies of the lowest tops. DFT tried 1 of the lowest paths, and a lower one may exist. Moves between sites and conformers are taken to be faster than the step. One calculator jumped between all these structures, which is the likely cause of any warning on its trajectory's energy.", "known_errors": ["Against 15 barriers of small molecules on Ru, Rh, Ir and NiAl, derived from measurements (three are those of functionals that match molecular beams, one of them RPBE), the mean absolute error was 0.41 eV (46% of the mean size) in rev-vdW-DF2, 0.50 (55%) in r²SCAN+rVV10, 0.35 (39%) in optB88-vdW and 0.16 (18%) in RPBE. On average rev-vdW-DF2 put the 7 from the gas 0.56 eV (77%) too low, the 5 splittings on the surface 0.29 eV (31%) too low and the 3 recombinations 0.28 eV (22%) too high. In rev-vdW-DF2, 29 differences between them of over 0.2 eV (0.87 on average) were 58% off, and 86% had the right sign. So rev-vdW-DF2 missed our pass mark (0.2 eV and 25%, with differences under 50% off and 85% right in sign). RPBE met it. Trends between faces are barely tested. No measured case had a halogen, a precursor or a large ligand, or was on Mo or a silicide.", "In all 26 whole reactions that were checked against tabulated enthalpies (of metal halides, carbonyls and RuO₄), all four methods put the way from the gaseous precursor to the film too far uphill, by a mean 1.6 to 1.9 eV a molecule (47% to 57% of the mean size). Their spread doesn't show this error, and how it's shared among the steps is unknown.", "A random 162 steps were searched again on PET-MAD alone, about three times as hard and from another seed. In rev-vdW-DF2 its top was over 0.1 eV lower (about 14% of a typical barrier) in 24, and that much higher in 11. Only 10 of the lower ones were converged saddles that lead to the products, and those were at most 0.5 eV lower.", "As a test of the program alone, VASP made r²SCAN+rVV10 single points on the same structures for 1099 steps of smaller fragments without spin. Its barriers differed from our DFT code's by a mean 0.004 eV (0.6% of their mean size), and by at most 0.03."], "outcome": "On the lowest proposed path DFT couldn't converge this step's saddle, so the barrier is only an estimate, which may be too high or too low. The top is no stationary point: DFT relaxed it with its reacting coordinates held where PET-MAD's path was highest, and with springs on any other bond within the adsorbate that was about to part. ", "reaction_energy_eV": {"rev-vdW-DF2": 0.03, "r²SCAN+rVV10": 0.08, "optB88-vdW": -0.02, "RPBE": -0.06, "range": "0.14 eV, of values near zero (0.10 eV without RPBE)", "signs": "differ, but only by RPBE's"}, "in_rev-vdW-DF2": {"apart": {"AlH(CH3)2Cl*": "Al to 1 Al and 2 Ru; C to 1 Ru; Cl to 1 Al and 2 Ru; H to 1 Al and 2 Ru", "RuCl(CO)3*": "Ru to 2 Al and 2 Ru; C to 1 Al and 2 Ru (×3); O to 1 Ru (×2); Cl to 2 Ru", "Al(CH3)2Cl*": "Al to 1 Al and 2 Ru; C to 1 Ru; Cl to 1 Ru", "RuHCl(CO)3*": "Ru to 2 Al and 2 Ru; C to 1 Al and 2 Ru (×3); O to 1 Ru (×2); Cl to 2 Ru"}, "at_the_top": {"bonds_to_the_slab_Å": {"Al1–Ru(s)": [2.6, 2.78], "Al1–Al(s)": [2.63], "C2–Ru(s)": [2.36], "Cl10–Ru(s)": [2.51], "H11–Al(s)": [1.81], "Ru12–Ru(s)": [2.72, 2.99], "Ru12–Al(s)": [2.89], "C13–Ru(s)": [1.86], "C17–Ru(s)": [1.97], "O18–Ru(s)": [2.33]}, "own_bonds_Å": {"Al1–C2": 2.06, "Al1–C6": 1.97, "Al1–Cl10": 2.24, "H11–Ru12": 1.64, "Ru12–C13": 2.4, "C13–O14": 1.18, "Ru12–C15": 1.93, "C15–O16": 1.15, "Ru12–C17": 1.97, "C17–O18": 1.23, "Ru12–Cl19": 2.32}, "bader_charge_e": -1.12, "bader_charges_e": {"Al1": 2.08, "C2": -0.65, "C6": -0.71, "Cl10": -0.69, "Ru12": 0.74, "C13": 0.71, "O14": -1.1, "C15": 0.94, "O16": -1.11, "C17": 0.58, "O18": -1.1, "Cl19": -0.46}, "work_function_eV": {"clean": 4.91, "with_it": 5.46}, "d_band_centre_of_the_bonded_atoms_when_clean_eV": -0.83, "largest_move_of_a_slab_atom_Å": 0.27, "wavenumbers_cm-1": "40 47 48 59 65 76 77 91 98 102 113 116 130 135 148 151 170 185 196 233 270 281 305 319 356 363 393 399 439 452 468 473 477 482 587 612 633 640 668 691 1090 1177 1196 1345 1378 1387 1396 1516 1829 1891 2026 2775 2899 2969 2980 2986 3037"}}, "notes": ["Whatever has over nine atoms other than H is in a wider cell than the rest. Each energy is taken against its own cell's clean slab."], "run_times": ["a search for a fragment's poses with the learned potential PET-MAD (123 atoms): 735 s on 16 vCPUs (AMD EPYC).", "a search for a step's saddles with the learned potential PET-MAD (131 atoms): 3,358 s on 16 vCPUs (Intel Xeon).", "rev-vdW-DF2 search for a saddle and its ends in our DFT code, with the learned potential PET-MAD choosing the steps (131 atoms): 1,431 s on 16 vCPUs (Intel Xeon).", "rev-vdW-DF2 relaxation of a slab in our DFT code (112 atoms): 59 s on 16 vCPUs (Intel Xeon).", "rev-vdW-DF2 single point on a slab in our DFT code, with a search for lower electronic states, 3 runs (112 to 131 atoms): 43 to 1,091 s each on 16 vCPUs (AMD EPYC, Intel Xeon).", "r²SCAN+rVV10 single point on a slab in our DFT code, with a search for lower electronic states, 2 runs (112 to 131 atoms): 177 to 271 s each on 16 vCPUs (AMD EPYC).", "optB88-vdW single point on a slab in our DFT code, with a search for lower electronic states, 2 runs (112 to 131 atoms): 302 to 346 s each on 16 vCPUs (Intel Xeon).", "RPBE single point on a slab in our DFT code, with a search for lower electronic states, 2 runs (112 to 131 atoms): 69 to 200 s each on 16 vCPUs (AMD EPYC, Intel Xeon).", "searches for saddles and their ends with a learned potential, and not DFT (131 atoms): 21 s on one shared H100.", "rev-vdW-DF2 force constants of an adsorbate by finite differences in our DFT code, 4 runs (131 atoms): 664 to 1,872 s each on 16 vCPUs (AMD EPYC, Intel Xeon)."]}